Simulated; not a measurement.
{"formula": "Ag2TeS", "space_group": "P1", "property": "band gap", "method": {"name": "HSE06, without phonons or spin–orbit coupling, but for the values that name the coupling", "program": "dft", "known_error": "In our tests on 80 compounds of Cu or Ag, HSE06 missed the measured gap by 0.35 eV on average, and was usually too narrow."}, "notes": ["HSE06's band edges were sought on its k-mesh, at points where the ground state's bands lie at or near their edges, and where its own levels pointed to a narrower gap. So a place that symmetry doesn't fix is usually taken from those bands, and is only rough.", "The change that spin–orbit coupling makes to the gap is from HSE06 made self-consistent with it.", "Coordinates of k are in the reciprocal axes of the conventional cell."], "caution": "The crystal's structure or ground state is in some doubt; see the notes after the results.", "values": {"band_gap_eV": 1.08, "gap_type": "indirect", "valence_top_at": "near k = (0.58, 0.2, 0.32)", "conduction_bottom_at": "near k = (0.39, 0.13, 0.24)", "least_direct_gap_eV": 1.21, "least_direct_gap_at": "near k = (0.45, 0.17, 0.24)", "band_gap_with_spin_orbit_eV": 1.01, "least_direct_gap_with_spin_orbit_eV": 1.15}, "structure": {"cell": {"a": 6.109, "b": 5.988, "c": 6.145, "alpha": 77.91, "beta": 67.31, "gamma": 65.83}, "sites": [["Ag", "1a", 0, 0, 0], ["Ag", "1a", 0.0445, 0.5522, 0.5209], ["Ag", "1a", 0.1096, 0.4656, 0.0438], ["Ag", "1a", 0.5042, 0.296, 0.613], ["Te", "1a", 0.3062, 0.0902, 0.3846], ["Te", "1a", 0.4966, 0.6492, 0.8539], ["S", "1a", 0.7031, 0.4102, 0.1487], ["S", "1a", 0.9333, 0.9685, 0.6084]], "relaxed_in": "r²SCAN+rVV10", "starting_structure": "a calculated one from the Alexandria database"}, "ground_state": {"method": "r²SCAN+rVV10", "program": "dft", "energy_above_hull_meV_per_atom": 68, "band_gap_eV": 0.6, "band_gap_with_spin_orbit_eV": 0.55, "magnetic_order": "none"}, "notes_on_the_results": {"notes": ["At their nearest, the two edges' k-points lie 0.19 Å⁻¹ apart.", "The remaining notes are on the crystal's structure and ground state.", "The crystal's relaxation moved far from the starting structure."]}, "run_times": {"this_property": ["HSE06 single point with band energies, 2 runs (8 atoms): 22 s (3×3×3 k-mesh, bands at 3 k-points) and 54 s (80 k-points, bands at 10 k-points) on 16 vCPUs (Intel Xeon).", "HSE06 single point (8 atoms, 80 k-points): 38 s on 16 vCPUs (Intel Xeon).", "HSE06+SOC single point with band energies (8 atoms, 3×3×3 k-mesh, bands at 3 k-points): 3.0 min on 16 vCPUs (Intel Xeon).", "Together these used 79 vCPU-minutes."]}}